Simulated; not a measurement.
{"formula": "NaNb6O15F", "space_group": "Amm2", "property": "relaxed structure and formation energy", "method": {"name": "r²SCAN", "program": "dft", "known_error": "On oxides and halides in our tests, it missed measured formation enthalpies by 0.07 eV per atom and volumes by 1% on average. Its competing phases and elements may have used any of our builds. Put on one zero, their energies agreed within 0.13 meV per atom in nine of ten, but about one magnetic run in fifty ended in another state."}, "notes": ["A learned potential took the relaxation's first steps, and DFT finished it. No distortion of lower symmetry was looked for, except any that an order of spins or orbitals brings, so the crystal may be unstable against one.", "The hull is built from a list of measured and predicted phases of these elements, in the same method. Most of those were relaxed by a learned potential and then loosely by DFT, which in a few left the potential's cell as it was.", "In our tests the cohesive energies of 22 transition metals missed by 0.4 eV per atom on average, and a compound carries its elements' errors in proportion.", "A label such as Nb1 counts that element's sites, in the structure's order.", "The formation energy is relative to bcc Na, bcc Nb, O₂ molecules and F₂ molecules.", "Our list of phases has no other structure of this formula, so none was compared.", "The gap in r²SCAN is typically 20 to 30% too narrow, by our tests."], "values": {"formation_energy_eV_per_atom": -2.851, "energy_above_hull_meV_per_atom": 54, "cohesive_energy_eV_per_atom": 6.47, "band_gap_eV": 2.08, "gap_is_direct": false, "least_direct_gap_eV": 2.71, "density_g_per_cm3": 4.7, "volume_Å3_per_atom": 12.89, "magnetic_order": "none", "dimensions_of_bonding": 3, "is_polar": true, "nearest_neighbours_Å": {"Nb–O": 1.88, "Nb–F": 1.95, "Na–O": 2.52}, "neighbours": {"Na": "9 O at 2.52 to 2.73 Å", "Nb1 and Nb4": "6 O at 1.90 to 2.13 Å [NbO₆ octahedron, uneven bonds, angles 69 to 102°]", "Nb2": "2 F at 1.95 Å and 5 O (1 at 2.01, 2 at 2.03 and 2 at 2.04 Å) [NbF₂O₅ pentagonal bipyramid]", "Nb3": "6 O at 1.88 to 2.22 Å [NbO₆ octahedron, uneven bonds, angles 67 to 113°]", "O1 and O5": "2 Nb at 1.95 to 1.96 Å (165 to 177° apart) and 1 Na at 2.68 to 2.70 Å", "O2": "3 Nb (1 at 2.01 and 2 at 2.04 Å)", "O3 and O7": "2 Nb at 1.90 to 1.97 Å (133 to 141° apart) and 2 Na at 2.52 to 2.73 Å", "O4 and O8": "2 Nb at 1.88 to 1.95 Å (160 to 174° apart)", "O6": "3 Nb (1 at 2.02, 1 at 2.03 and 1 at 2.22 Å)", "O9": "3 Nb (1 at 2.03, 1 at 2.04 and 1 at 2.13 Å)", "F": "2 Nb at 1.95 Å (180° apart)"}, "shortest_distances_of_other_pairs_Å": {"Nb–Nb": 3.22, "Na–Nb": 3.36, "Na–Na": 3.89}, "lowest_mixture_of_other_formulas": [{"formula": "Nb2O5", "space_group": "C2/c", "share_of_atoms": 0.609, "formation_energy_eV_per_atom": -2.889, "structure_is_from": "the Materials Project"}, {"formula": "NaNb3O8", "space_group": "P2_1/c", "share_of_atoms": 0.261, "formation_energy_eV_per_atom": -2.847, "structure_is_by_analogy": true}, {"formula": "NaNbO2F2", "space_group": "P2_1/c", "share_of_atoms": 0.13, "formation_energy_eV_per_atom": -3.092, "structure_is_from": "the Materials Project"}], "energy_above_that_mixture_meV_per_atom": 54}, "structure": {"cell": {"a": 3.891, "b": 10.347, "c": 14.726}, "sites": [["Na", "2a", 0, 0, 0], ["Nb", "2b", 0.5, 0, 0.1862], ["Nb", "2b", 0.5, 0, 0.4052], ["Nb", "4e", 0.5, 0.1794, 0.8471], ["Nb", "4e", 0.5, 0.1836, 0.593], ["O", "2a", 0, 0, 0.1822], ["O", "2b", 0.5, 0, 0.5417], ["O", "2b", 0.5, 0, 0.8917], ["O", "4d", 0, 0.1759, 0.5888], ["O", "4d", 0, 0.1767, 0.8647], ["O", "4e", 0.5, 0.1187, 0.2954], ["O", "4e", 0.5, 0.1325, 0.0906], ["O", "4e", 0.5, 0.1497, 0.7214], ["O", "4e", 0.5, 0.187, 0.4485], ["F", "2a", 0, 0, 0.4048]], "relaxed_in": "r²SCAN", "before_relaxation": {"source": "a calculated one from the Materials Project", "space_group": "Amm2", "cell": {"a": 3.952, "b": 10.51, "c": 14.965}, "sites": [["Na", "2a", 0, 0, 0], ["Nb", "2b", 0.5, 0, 0.1867], ["Nb", "2b", 0.5, 0, 0.4051], ["Nb", "4e", 0.5, 0.1796, 0.8472], ["Nb", "4e", 0.5, 0.1834, 0.5932], ["O", "2a", 0, 0, 0.1821], ["O", "2b", 0.5, 0, 0.5412], ["O", "2b", 0.5, 0, 0.8911], ["O", "4d", 0, 0.1757, 0.5895], ["O", "4d", 0, 0.176, 0.8642], ["O", "4e", 0.5, 0.1187, 0.2955], ["O", "4e", 0.5, 0.1329, 0.0912], ["O", "4e", 0.5, 0.1512, 0.7214], ["O", "4e", 0.5, 0.1871, 0.4483], ["F", "2a", 0, 0, 0.4044]]}}, "notes_on_the_results": {"notes": ["Through its 9 O, Na shares faces with 2 Na and 2 Nb, edges with 4 Nb, and corners with 4 Nb. Through its 5 to 6 O and 0 to 2 F, each Nb shares faces with 0 to 2 Na, edges with 0 to 2 Na and 1 to 5 Nb, and corners with 0 to 2 Na and 2 to 6 Nb.", "The relaxed crystal is itself among the listed phases, one from the Materials Project, and the Materials Project or the COD lists a sample in its space group.", "No moments survive from a start with parallel spins.", "The band gap is indirect, from the zone-boundary point k = (0.5, 0, 0) to Γ. The least direct gap lies at Γ. Here k is in the reciprocal axes of the conventional cell."]}, "run_times": {"relaxation_and_ground_state": ["r²SCAN single point (23 atoms, 40 k-points, spin-polarised): 29 s on 4 vCPUs (AMD EPYC).", "r²SCAN single point (23 atoms, 144 k-points): 14 s on 16 vCPUs (AMD EPYC).", "r²SCAN relaxation (23 atoms, 40 k-points, 8 steps): 15 s on 16 vCPUs (AMD EPYC).", "r²SCAN single point with band energies, 2 runs (23 atoms, 40 k-points): 15 s (bands at 57 k-points) and 15 s (bands at 35 k-points) on 16 vCPUs (AMD EPYC).", "Together these used 18 vCPU-minutes."]}}